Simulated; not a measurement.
{"formula": "KAs4O6Cl", "space_group": "P6/mmm", "property": "shifts of the vibrations at Γ with pressure", "method": {"name": "harmonic modes at Γ, from force constants by displacements in r²SCAN+rVV10, in cells with 2% less and more volume, with the shape and atoms relaxed", "program": "The DFT code, with our own scripts for the modes and their slopes", "known_error": "In our tests on 14 insulators without moments, half of 62 measured slopes, all under 10 cm⁻¹ per GPa, were met within 0.4, and nine in ten within 1.1."}, "notes": ["A Grüneisen parameter is −d ln ν/d ln V, and a slope is that times the frequency over the bulk modulus, both at zero pressure and 0 K.", "Under 50 cm⁻¹ neither a Grüneisen parameter nor a slope counts as a value, since a small error in the forces can change them much.", "In our tests, two codes' Grüneisen parameters differed by up to 0.15 for lines above 170 cm⁻¹, and mostly by up to 0.4 for those from 90 to 150, and none under 90 was compared. For a line near 90 cm⁻¹ that pressure softens fast, they were −5.9 and −4.4.", "Polar modes are taken at their transverse frequencies.", "The remaining notes are on the crystal's structure and ground state.", "The gap in r²SCAN+rVV10 is typically 20 to 30% too narrow, by our tests."], "caution": "Some of these results are doubtful; see the notes after them.", "values": {"highest_mode_slope_cm-1_per_GPa": 9.2, "highest_mode_gruneisen_parameter": 0.41, "least_gruneisen_parameter_of_modes_from_50_cm-1": -2.1, "modes": [{"frequency_cm-1": 24, "symmetry": "E1g", "allowed_in": "Raman", "gruneisen_parameter": null, "slope_cm-1_per_GPa": null, "kinetic_energy_and_motion": "As 76%, O 24%"}, {"frequency_cm-1": 61, "symmetry": "A2u", "allowed_in": "infrared", "gruneisen_parameter": 3.7, "slope_cm-1_per_GPa": 6.2, "kinetic_energy_and_motion": "Cl 65%, K 34%"}, {"frequency_cm-1": 65, "symmetry": "B2g", "allowed_in": "neither Raman nor infrared", "gruneisen_parameter": -2.1, "slope_cm-1_per_GPa": -3.8, "kinetic_energy_and_motion": "O 100%"}, {"frequency_cm-1": 70, "symmetry": "B1u", "allowed_in": "neither Raman nor infrared", "gruneisen_parameter": -0.8, "slope_cm-1_per_GPa": -1.6, "kinetic_energy_and_motion": "O 100%"}, {"frequency_cm-1": 84, "symmetry": "E1u", "allowed_in": "infrared", "gruneisen_parameter": 4.4, "slope_cm-1_per_GPa": 10.1, "kinetic_energy_and_motion": "K 79%, Cl 19%"}, {"frequency_cm-1": 92, "symmetry": "E1u", "allowed_in": "infrared", "gruneisen_parameter": 2.4, "slope_cm-1_per_GPa": 6.2, "kinetic_energy_and_motion": "Cl 74%"}, {"frequency_cm-1": 100, "symmetry": "A1g", "allowed_in": "Raman", "gruneisen_parameter": 3.9, "slope_cm-1_per_GPa": 10.6, "kinetic_energy_and_motion": "As 76%, O 24%"}, {"frequency_cm-1": 135, "symmetry": "A2u", "allowed_in": "infrared", "gruneisen_parameter": 1.3, "slope_cm-1_per_GPa": 4.7, "kinetic_energy_and_motion": "K 57%, Cl 27%"}, {"frequency_cm-1": 166, "symmetry": "E2u", "allowed_in": "neither Raman nor infrared", "gruneisen_parameter": -0.4, "slope_cm-1_per_GPa": -1.7, "kinetic_energy_and_motion": "As 70%, O 30%"}, {"frequency_cm-1": 178, "symmetry": "E2g", "allowed_in": "Raman", "gruneisen_parameter": 0.39, "slope_cm-1_per_GPa": 1.9, "kinetic_energy_and_motion": "As 72%, O 28%"}, {"frequency_cm-1": 225, "symmetry": "B1g", "allowed_in": "neither Raman nor infrared", "gruneisen_parameter": -0.11, "slope_cm-1_per_GPa": -0.7, "kinetic_energy_and_motion": "As 95%"}, {"frequency_cm-1": 243, "symmetry": "B2u", "allowed_in": "neither Raman nor infrared", "gruneisen_parameter": 0.3, "slope_cm-1_per_GPa": 2.0, "kinetic_energy_and_motion": "As 94%"}, {"frequency_cm-1": 304, "symmetry": "E1g", "allowed_in": "Raman", "gruneisen_parameter": 0.24, "slope_cm-1_per_GPa": 2.0, "kinetic_energy_and_motion": "O 86%"}, {"frequency_cm-1": 306, "symmetry": "E1u", "allowed_in": "infrared", "gruneisen_parameter": 0.3, "slope_cm-1_per_GPa": 2.5, "kinetic_energy_and_motion": "O 85%"}, {"frequency_cm-1": 538, "symmetry": "E2u", "allowed_in": "neither Raman nor infrared", "gruneisen_parameter": 0.36, "slope_cm-1_per_GPa": 5.3, "kinetic_energy_and_motion": "O 70%, As 30%; stretches As–O"}, {"frequency_cm-1": 554, "symmetry": "E2g", "allowed_in": "Raman", "gruneisen_parameter": 0.55, "slope_cm-1_per_GPa": 8.4, "kinetic_energy_and_motion": "O 72%, As 28%; stretches As–O"}, {"frequency_cm-1": 583, "symmetry": "E1g", "allowed_in": "Raman", "gruneisen_parameter": 0.61, "slope_cm-1_per_GPa": 9.7, "kinetic_energy_and_motion": "O 91%; stretches As–O"}, {"frequency_cm-1": 585, "symmetry": "E1u", "allowed_in": "infrared", "gruneisen_parameter": 0.64, "slope_cm-1_per_GPa": 10.3, "kinetic_energy_and_motion": "O 91%; stretches As–O"}, {"frequency_cm-1": 648, "symmetry": "A2u", "allowed_in": "infrared", "gruneisen_parameter": 0.17, "slope_cm-1_per_GPa": 3.1, "kinetic_energy_and_motion": "O 76%, As 24%; stretches As–O"}, {"frequency_cm-1": 692, "symmetry": "A1g", "allowed_in": "Raman", "gruneisen_parameter": 0.3, "slope_cm-1_per_GPa": 5.6, "kinetic_energy_and_motion": "O 76%, As 24%; stretches As–O"}, {"frequency_cm-1": 807, "symmetry": "B1g", "allowed_in": "neither Raman nor infrared", "gruneisen_parameter": 0.35, "slope_cm-1_per_GPa": 7.8, "kinetic_energy_and_motion": "O 95%; stretches As–O"}, {"frequency_cm-1": 820, "symmetry": "B2u", "allowed_in": "neither Raman nor infrared", "gruneisen_parameter": 0.41, "slope_cm-1_per_GPa": 9.2, "kinetic_energy_and_motion": "O 94%; stretches As–O"}], "bulk_modulus_GPa": 36, "percent_change_of_axes_for_1_percent_of_volume": {"a": 0.12, "c": 0.75}}, "structure": {"cell": {"a": 5.237, "c": 8.738}, "sites": [["K", "1a", 0, 0, 0], ["As", "4h", "1/3", "2/3", 0.2933], ["O", "6i", 0.5, 0, 0.1814], ["Cl", "1b", 0, 0, 0.5]], "relaxed_in": "r²SCAN+rVV10", "starting_structure": "a measured one from the Crystallography Open Database"}, "ground_state": {"method": "r²SCAN+rVV10", "program": "dft", "energy_above_hull_meV_per_atom": 0, "magnetic_order": "none"}, "notes_on_the_results": {"notes": ["In its harmonic spectrum, by frozen waves, a mode at Γ or on the zone's boundary is too soft, beside the calculation's noise, to be sure of its frequency or that it's real."]}, "run_times": {"this_property": ["r²SCAN+rVV10 relaxation in a fixed cell, 5 runs (12 atoms, 245 k-points): from 6 s (1 step) to 12 s (4 steps) on 16 vCPUs (AMD EPYC), summing to 46 s.", "r²SCAN+rVV10 finite-difference Γ-point phonons with their ground state, 3 runs (12 atoms, 75 k-points): 26 to 37 s each on 16 vCPUs (Intel Xeon), summing to 98 s.", "Together these used 38 vCPU-minutes."]}}